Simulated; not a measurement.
{"formula": "ErPdBi", "space_group": "F-43m", "property": "relaxed structure and ground state", "method": {"name": "optB86b-vdW", "program": "VASP 6.6.1", "in_general": "The crystal is relaxed with density functional theory in VASP, a plane-wave PAW code, using optB86b-vdW, a nonlocal van der Waals functional, with spin. DFT starts from a learned potential's guess (PET-MAD or PET-OMat) where that lies near the starting structure, and from the starting structure too where the guess goes far. A few collinear magnetic orders are tried wherever a moment survives, and the relaxation keeps the starting symmetry unless such an order lowers it. All this is at 0 K, for perfectly ordered crystals, without zero-point energy, spin–orbit coupling or a Hubbard U. VASP gives the energies, forces and stresses, and our own optimiser moves the atoms and the cell, with the stress corrected for the finite cutoff.", "caveats": ["Holding 4f in the core can leave false steps in formation energy against La and Lu, which keep it in the valence. We haven't measured them in optB86b-vdW. A frozen 4f shell overstates the lanthanides' contraction. In our r²SCAN tests against measured cells, insulators' volumes were typically 2% too large with Pr or Nd and 1 to 2% too small with Dy to Tm, against 0.5% too large with Y, La or Lu.", "Our PAW files hold the 4f electrons of Er in the core, as those of a trivalent ion, so its 4f moments and levels are left out unless a method treats that shell by name."]}, "notes": ["Er is calculated as trivalent, with its 4f electrons held in the core, so their moment and levels are left out.", "Holding 4f in the core can leave false steps in formation energy against La and Lu, which keep it in the valence. We haven't measured them in optB86b-vdW. A frozen 4f shell overstates the lanthanides' contraction. In our r²SCAN tests against measured cells, insulators' volumes were typically 2% too large with Pr or Nd and 1 to 2% too small with Dy to Tm, against 0.5% too large with Y, La or Lu."], "structure": {"cell": {"a": 6.63}, "sites": [["Er", "4a", 0, 0, 0], ["Pd", "4c", 0.25, 0.25, 0.25], ["Bi", "4b", 0.5, 0.5, 0.5]], "relaxed_in": "optB86b-vdW", "starting_structure": "a calculated one from the Materials Project", "before_relaxation": {"space_group": "F-43m", "cell": {"a": 6.642}, "sites": [["Er", "4a", 0, 0, 0], ["Pd", "4c", 0.25, 0.25, 0.25], ["Bi", "4b", 0.5, 0.5, 0.5]]}}, "values": {"volume_Å3_per_atom": 24.29, "density_g_per_cm3": 11.0, "formation_energy_eV_per_atom": -0.933, "band_gap_eV": 0.0, "magnetic_order_without_4f_moments": "none"}, "notes_on_the_results": {"notes": ["Relaxed ErPdBi: space group F-43m, 3 atoms in the primitive cell, 24.29 Å³ per atom, 11.00 g/cm³", "Neighbours: Er has 4 Pd at 2.87 Å and 6 Bi at 3.32 Å. Pd has 4 Bi at 2.87 Å and 4 Er at 2.87 Å. Bi has 4 Pd at 2.87 Å and 6 Er at 3.32 Å.", "Formation energy: −0.933 eV per atom, from hcp Er (space group P6_3/mmc), fcc Pd (space group Fm-3m, ferromagnetic in optB86b-vdW, unlike the real metal) and rhombohedral Bi (space group R-3m).", "Magnetism: no moments. No lower state came from starting with parallel spins. Er's 4f moment is left out, since its 4f electrons are held in the core.", "Band gap (optB86b-vdW): none, or under 0.05 eV, as the valence and conduction bands touch or nearly do. The density of states at the Fermi level, averaged over about 0.1 eV, is 0.02 per eV per atom."]}, "run_times": {"this_calculation": ["The learned potential PET-OMat, first guess at the structure, which DFT may not use (3 atoms): 15 s on 4 vCPUs (AMD EPYC).", "VASP, optB86b-vdW single point, 3 runs (3 atoms, light settings): from 20 s (7×7×7 k-mesh) to 28 s (7×7×7 k-mesh, spin-polarised) on 16 vCPUs (AMD EPYC), summing to 74 s.", "The learned potential PET-OMat, finite-difference Hessian to precondition DFT's relaxation, 2 runs (3 atoms): 10 s each on 4 vCPUs (AMD EPYC).", "VASP, optB86b-vdW relaxation, 2 runs (3 atoms, 3 steps): 63 s (7×7×7 k-mesh) and 84 s (12×12×12 k-mesh) on 16 vCPUs (AMD EPYC).", "VASP, optB86b-vdW single point with band energies (3 atoms, 9×9×9 k-mesh, bands at 248 k-points): 57 s on 16 vCPUs (AMD EPYC).", "Together these used 76 vCPU-minutes."]}}